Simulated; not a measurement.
{"formula": "Sr2InNbO6", "space_group": "P2_1/c", "property": "point defect", "of": {"defect": "Dy on Sr's site"}, "method": {"name": "r²SCAN supercell at one k-point, searched from several starting structures in PBEsol, corrected for its size, and set against HSE06's band edges, with the 4f electrons of Dy held in the core, as many as Dy³⁺ has", "program": "VASP 6.6.1, with our DFT code for the band edges and the permittivity, and pydefect 0.10.1 for the correction", "known_error": "This sort of defect wasn't checked systematically, but donors' levels deeper than 0.1 eV were 0.4 eV from measured ones on average, and anion vacancies' 0.6 eV; any level at which the 4f shell of Dy gains or loses an electron is missing, and so is any charge that needs one; formation energies were 0.5 eV off for Schottky and Frenkel pairs, nearly all in halides, and a like calculation of neutral oxygen vacancies was 0.8 eV off."}, "notes": ["Charges from +1 to −3 were calculated, in a supercell of 80 atoms whose images lie 11.5 Å apart. There, at one mean-value k-point, away from Γ, VASP relaxed 19 defect structures with PBEsol, and then, with r²SCAN, the best at each charge that the defect held. A relaxation stops, often at its first step in the second functional, once it is predicted to gain under 4 meV more in the first or 8 meV in the second, and that gain is counted. One that runs out of steps may have up to 50 meV left. The size correction (after Kumagai and Oba) uses a static permittivity of 23 to 26 by axis.", "The 4f electrons of Dy are held in the core, so any band edge, level or trapping that they would bring is left out.", "The remaining notes are on the crystal's structure and ground state.", "In a wide-gap oxide of Ti, V, Nb, Ta, Mo or W, the gap in r²SCAN is typically 0 to 15% below the measured edge of absorption, by our tests."], "caution": "Some of these results are doubtful; see the notes after them.", "structure": {"cell": {"a": 5.734, "b": 5.769, "c": 9.947, "beta": 125.29}, "sites": [["Sr", "4e", 0.2435, 0.0303, 0.7496], ["In", "2a", 0, 0, 0], ["Nb", "2d", 0.5, 0, 0.5], ["O", "4e", 0.1909, 0.206, 0.4646], ["O", "4e", 0.2579, 0.7257, 0.4623], ["O", "4e", 0.33, 0.0162, 0.2605]], "relaxed_in": "r²SCAN", "starting_structure": "a measured one from the Crystallography Open Database"}, "values": {"host_band_gap_eV": 5.28, "stable_charges": [1, 0, -3], "further_charges_may_be_stable": true, "transition_levels": [{"charges": "+1/0", "above_valence_band_eV": 4.32, "below_conduction_band_eV": 0.95, "kind": "electron localised at the defect"}, {"charges": "0/-3", "above_valence_band_eV": 5.15, "below_conduction_band_eV": 0.13}], "formation_energy_with_fermi_level_at_valence_band_top_eV": {"+1": -2.81, "0": 1.51, "-1": 6.86, "-3": 16.95}, "formation_energy_with_fermi_level_in_mid_gap_eV": -0.17, "growth_for_these_energies": {"favours_the_defect": "most", "chemical_potentials_from_elements_at_0_K_eV": {"Dy": -5.16, "Sr": -3.52}, "in_equilibrium_with": ["elemental In", "solid InO from Alexandria", "solid Dy₁₁Nb₃O₂₄ (structure by analogy)", "solid DyNbO₄ from the Materials Project"]}, "unpaired_electrons_outside_4f_shells": {"+1": 0, "0": 1, "-3": 0}, "capture_of_a_carrier": {"charge_before": 0, "captures": "hole", "zero_phonon_line_eV": 4.32, "relaxation_energy_eV": 0.91, "mean_phonon_energy_meV": 77, "huang_rhys_factor": 11.9, "classical_barrier_to_nonradiative_capture_eV": 3.19, "emission_peak_if_radiative_eV": 3.41, "emission_width_at_300_K_eV": 0.66}}, "ground_state": {"method": "r²SCAN", "program": "our DFT code", "energy_above_hull_meV_per_atom": 0, "magnetic_order": "none"}, "notes_on_the_results": {"notes": ["Aligned by the mean electrostatic potential, HSE06's valence-band top lies 0.75 eV below r²SCAN's, and its conduction-band bottom 0.35 eV above r²SCAN's, whose gap is 4.18 eV with the supercell's settings. Unless it is said below, a deep level stays put while those edges move, so its depth changes by that edge's shift.", "At the level (+1/0) the electron is localised on a single Nb (one with 6 O neighbours). Its energy is taken from the orbital that it fills, in the distorted cell with that orbital empty, since r²SCAN would spread it out, and moves with the conduction-band bottom from r²SCAN to HSE06. The level (0/−3) is where those two charges cross, but the charge −2 may be stable between them, since its hole might trap itself in so polar a crystal, and no distortion that would trap it was calculated. Whatever that state's energy, the charges −1 and −3 cross 5.05 eV above the valence-band top and 0.23 eV below the conduction-band bottom.", "At a charge of +1, it has 8 O at 2.32 to 2.81 Å, where Sr had 8 O at 2.52 to 2.86 Å. At a charge of −3, it has 8 O at 2.20 to 2.98 Å, where Sr had 8 O at 2.52 to 2.86 Å, and lies 0.3 Å off the site, and one O atom has moved 0.7 Å towards the defect's site. At a charge of 0 the defect has the localised electron. 76% of its orbital is on one Nb. The Nb's 6 bonds to O, of 1.98 to 2.04 Å, lengthen by between 0.01 and 0.10 Å.", "At a charge of −1 it or the atoms near it can rearrange, but the best such structure that was found misses being stable by 0.20 eV where it comes nearest: it has 8 O at 2.25 to 2.91 Å, where Sr had 8 O at 2.52 to 2.86 Å.", "At a charge of 0 the defect can capture a hole from the valence-band top, which frees 4.32 eV. The atoms then move, by 1.9 amu^½ Å in mass-weighted distance, and give 0.91 eV to phonons, so the emission peaks at 3.41 eV. Of that relaxation, 0.34 eV is the correction for the cell's size, mostly for the ions' polarisation beyond it. The motion and its forces are only those within the cell. By the forces that set off that motion, the phonons' mean energy is 77 meV, and so the Huang–Rhys factor is 12. That makes the band 0.62 eV wide at half its height in the cold, and 0.66 eV at 300 K. The two states' parabolas cross 3.2 eV up, which is the classical barrier to capture without light. Any error in HSE06's gap passes into these energies. Stiff modes rule the phonons' mean energy, so the Huang–Rhys factor is a lower bound. This isn't the light of a transition within Dy's own d or f shells, which wasn't calculated. The hole is taken from its band's edge, though by this method it first traps itself in this crystal, by 0.59 eV, which would lower the zero-phonon line by as much. In our tests in GaN, this method's emission peaks were 0.15 to 0.9 eV too low.", "These further numbers aren't settled. With a calculated band mass of 2.1 free-electron masses, a hydrogen-like model would bind the hole at a charge of −2 by roughly 0.42 eV, though it doesn't hold for so tight an orbit.", "By this method an electron also traps itself in the perfect crystal, by 0.60 eV, so no more than the rest of its depth binds it to the defect.", "O₂ is taken as no richer than at 1000 K and 1 bar, and all else is at 0 K. With the Fermi level less than 2.81 eV above the valence-band top its energy is below zero, so it would form until it had pushed the Fermi level back.", "By this method, the last electron at a charge of −3 is bound hardly more deeply, if at all, than one that traps itself in the perfect crystal, which gains 0.60 eV with its self-interaction avoided. So it may belong or pass to the host, and that charge may not be stable. Only the nearest neighbours are listed, so longer bonds may be left out. In such a compound of Nb, HSE06's gap may be too wide as well as too narrow, and the levels' depths err with it. The edges' error also passes into the formation energies of charged states, and of those with a shallow or localised carrier.", "The remaining notes are on the crystal's structure and ground state.", "Learned potentials relaxed some other structures of this formula and put them higher, and DFT didn't calculate them, so one may still be lower."]}, "run_times": {"this_property": ["Our DFT code, r²SCAN single point (20 atoms, 36 k-points): 15 s on 4 vCPUs (AMD EPYC).", "Our DFT code, HSE06 single point with band energies (20 atoms, 24 k-points, bands at 5 k-points): 77 s on 16 vCPUs (AMD EPYC).", "Our DFT code, r²SCAN single point with band energies (20 atoms, 64 k-points, bands at 4 k-points): 15 s on 4 vCPUs (AMD EPYC).", "Our DFT code, r²SCAN DFPT Γ-point phonons, permittivity and Born charges with their ground state (20 atoms, 36 k-points, further k-points of its own for the field's response): 1.8 min on 16 vCPUs (Intel Xeon).", "pydefect, finite-size charge corrections, 26 runs: 2 to 4 s each on 4 vCPUs, summing to 78 s.", "Its runs, timed or not, include those on the perfect crystal, and any on an element, but not those behind its hull of competing phases."]}}